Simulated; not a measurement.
{"step": "H2O* → OH* + H*", "face": "D0₂₃-ZrAl₃(110)", "about": "Part of a network of reactions for the thermal atomic layer deposition of ZrAl3 on itself. The slab was cut from the crystal at rev-vdW-DF2's lattice (a = 4.007, c = 17.296 Å), and is 8.6 Å thick, with its lowest 57% of atoms held and Al outermost. In rev-vdW-DF2 it had the lowest surface energy of 26 endings of 5 low-index faces that aren't polar, each in its smallest cell, at chemical potentials midway between those of the film's equilibria with its two neighbouring solids. In rev-vdW-DF2's tests of this slab with Cl, CO and an adatom, a finer k-mesh than the energies' moved an energy of adsorption by up to 0.03 eV (1.9%), a wider cell (where the site was the same) by 0.01 eV (0.7%), and more held layers by 0.05 eV (3.6%), where the percentages are of those energies' mean size. The film is taken to be this form of the crystal, though it may grow in another, or be amorphous.", "method": "Plane-wave PAW DFT in our DFT code. rev-vdW-DF2 made the structures and vibrations, from starts that learned potentials proposed, and r²SCAN+rVV10, optB88-vdW and RPBE are single points on those structures. optB88-vdW is close kin to rev-vdW-DF2, so their agreement shows little, and RPBE has no dispersion, so it binds large fragments too weakly. A star marks what is adsorbed. Each fragment is alone in its cell on a clean face, where a film that grows is crowded and rough. Energies are electronic, with no zero-point energy unless they say so. The slab is Al66Zr18, with its lowest 48 atoms held, in a cell of 1.47 nm² by 25 Å, with a dipole correction. Its k-mesh is 2×2 shifted for structures and 3×3 shifted for energies, which are extrapolated from a Gaussian smearing of 0.2 eV. Each energy had a search for lower electronic states. rev-vdW-DF2's also tested for a magnet, and the other methods have spin only where it found one. Wavenumbers are with the slab held still, so by the reduced mass the stretch of a bond to one of its atoms is too low, by up to about half where that atom is much the lighter. Reactants and products are each at their lowest found, and apart, from runs that aren't among those timed here. Free molecules and solids were relaxed in rev-vdW-DF2 too, in cells and meshes of their own, and each method has one cutoff for them and the slab. Atoms count as bonded within 1.22 times the sum of their covalent radii plus 0.1 Å, and hollows of different stacking aren't told apart.", "search": "The learned potential PET-MAD began 18 scans and 40 guesses with the bonds half made, and refined the lowest, which it also tried at 24 other places. Another learned potential climbed from 32 copies of the lowest tops. DFT tried 3 of the lowest paths, and a lower one may exist. Moves between sites and conformers are taken to be faster than the step. One calculator jumped between all these structures, which is the likely cause of any warning on its trajectory's energy.", "known_errors": ["Against 15 barriers of small molecules on Ru, Rh, Ir and NiAl, derived from measurements (three are those of functionals that match molecular beams, one of them RPBE), the mean absolute error was 0.41 eV (46% of the mean size) in rev-vdW-DF2, 0.50 (55%) in r²SCAN+rVV10, 0.35 (39%) in optB88-vdW and 0.16 (18%) in RPBE. On average rev-vdW-DF2 put the 7 from the gas 0.56 eV (77%) too low, the 5 splittings on the surface 0.29 eV (31%) too low and the 3 recombinations 0.28 eV (22%) too high. In rev-vdW-DF2, 29 differences between them of over 0.2 eV (0.87 on average) were 58% off, and 86% had the right sign. So rev-vdW-DF2 missed our pass mark (0.2 eV and 25%, with differences under 50% off and 85% right in sign). RPBE met it. Trends between faces are barely tested. No measured case had a halogen, a precursor or a large ligand, or was on Mo or a silicide.", "A random 162 steps were searched again on PET-MAD alone, about three times as hard and from another seed. In rev-vdW-DF2 its top was over 0.1 eV lower (about 14% of a typical barrier) in 24, and that much higher in 11. Only 10 of the lower ones were converged saddles that lead to the products, and those were at most 0.5 eV lower.", "As a test of the program alone, VASP made r²SCAN+rVV10 single points on the same structures for 1099 steps of smaller fragments without spin. Its barriers differed from our DFT code's by a mean 0.004 eV (0.6% of their mean size), and by at most 0.03."], "outcome": "The top is a saddle that was converged on DFT's forces, with a negative curvature along its mode. DFT relaxations from its two sides gave the structures before and after it. Those could stop at 0.05 eV/Å, so either may be a shelf and no true minimum.", "top_above_the_reactants_eV": {"rev-vdW-DF2": 0.42, "r²SCAN+rVV10": 0.49, "optB88-vdW": 0.39, "RPBE": 0.46, "range": "0.10 eV, 23% of their mean size (0.10 eV without RPBE)"}, "top_above_the_free_molecule_eV": {"rev-vdW-DF2": -0.17, "r²SCAN+rVV10": -0.18, "optB88-vdW": -0.2, "RPBE": 0.16, "range": "0.36 eV, 203% of their mean size (0.03 eV without RPBE)", "signs": "differ, but only by RPBE's"}, "reaction_energy_eV": {"rev-vdW-DF2": -1.37, "r²SCAN+rVV10": -1.45, "optB88-vdW": -1.44, "RPBE": -1.21, "range": "0.24 eV, 18% of their mean size (0.08 eV without RPBE)", "signs": "agree"}, "rates": {"about": "By transition-state theory, at kT/h over the highest in free energy of the top and the two sides, with no tunnelling, diffusion or count of equivalent paths. Where two fragments meet, a constant is per site, and is to be multiplied by both coverages. The adsorbate's atoms vibrate harmonically on a rigid slab, with imaginary modes and those under 50 cm⁻¹ raised to that, which understates the entropy of what is loosely bound.", "°C": [200, 300, 400], "forward": {"rev-vdW-DF2_zero_point_change_to_the_top_eV": -0.18, "rev-vdW-DF2_prefactor_over_the_top_at_300_°C_per_s": "1.5e+12", "log10_rate_constant_per_s": {"rev-vdW-DF2": [9.7, 10.1, 10.5], "r²SCAN+rVV10": [8.9, 9.5, 9.9], "optB88-vdW": [10.0, 10.4, 10.7], "RPBE": [9.2, 9.7, 10.1], "range": [1.1, 0.9, 0.8], "range_without_RPBE": [1.1, 0.9, 0.8]}}, "backward": {"rev-vdW-DF2_zero_point_change_to_the_top_eV": -0.07, "rev-vdW-DF2_prefactor_over_the_top_at_300_°C_per_s": "2.2e+13", "log10_rate_constant_per_s": {"rev-vdW-DF2": [-5.1, -1.8, 0.5], "r²SCAN+rVV10": [-6.7, -3.1, -0.6], "optB88-vdW": [-5.5, -2.1, 0.2], "RPBE": [-3.8, -0.8, 1.4], "range": [2.9, 2.3, 2.0], "range_without_RPBE": [1.6, 1.3, 1.1]}}, "from_the_gas": {"about": "Of an ideal gas that is trapped at every collision, and then either leaves or takes this step, on 15 sites a nm².", "collisions_per_site_and_s_at_10_Pa": [19000.0, 17000.0, 16000.0], "log10_chance_per_collision": {"rev-vdW-DF2": [-0.2, -0.5, -0.7], "r²SCAN+rVV10": [-0.2, -0.4, -0.6], "optB88-vdW": [-0.1, -0.3, -0.5], "RPBE": [-3.4, -3.2, -3.1], "range": [3.3, 2.9, 2.6], "range_without_RPBE": [0.1, 0.2, 0.2]}}}, "in_rev-vdW-DF2": {"apart": {"H2O*": "O to 1 Al", "H*": "H to 2 Al", "OH*": "O to 2 Al"}, "along_the_path": {"before": {"eV_against_the_top_on_the_structures_mesh": -0.42, "parting_O1–H3_Å": 0.98, "bonded": "O to 1 Al"}, "top": {"eV_against_the_top_on_the_structures_mesh": 0.0, "parting_O1–H3_Å": 1.31, "bonded": "O to 1 Al; H to 1 Al"}, "after": {"eV_against_the_top_on_the_structures_mesh": -1.43, "parting_O1–H3_Å": 3.03, "bonded": "O to 2 Al and 1 Zr; H to 2 Al"}}, "at_the_top": {"bonds_to_the_slab_Å": {"O1–Al(s)": [1.87], "H3–Al(s)": [1.94]}, "own_bonds_Å": {"O1–H2": 0.98}, "bader_charge_e": -0.88, "bader_charges_e": {"O1": -1.26, "H2": 0.55, "H3": -0.17}, "work_function_eV": {"clean": 4.21, "with_it": 4.19}, "largest_move_of_a_slab_atom_Å": 0.21, "wavenumbers_cm-1": "1226i 86 235 360 459 637 805 1041 3619", "structure_Å": "O1 0.00 0.00 1.96; H2 0.48 -0.70 2.44; H3 0.87 0.83 1.45; Al(s) -0.33 -0.32 0.15; Al(s) 1.81 1.85 0.10"}}, "notes": ["No barrier was sought between the gas and its adsorbed state."], "run_times": ["a search for a fragment's poses with the learned potential PET-MAD (87 atoms): 123 s on 16 vCPUs (Intel Xeon).", "a search for a step's saddles with the learned potential PET-MAD (87 atoms): 692 s on 16 vCPUs (AMD EPYC).", "rev-vdW-DF2 search for a saddle and its ends in our DFT code, with the learned potential PET-MAD choosing the steps (87 atoms): 818 s on 16 vCPUs (AMD EPYC).", "rev-vdW-DF2 relaxation of a slab in our DFT code (84 atoms): 34 s on 16 vCPUs (Intel Xeon).", "rev-vdW-DF2 single point on a slab in our DFT code, with a search for lower electronic states, 3 runs (84 to 87 atoms): 63 to 362 s each on 16 vCPUs (AMD EPYC, Intel Xeon).", "r²SCAN+rVV10 single point on a slab in our DFT code, with a search for lower electronic states, 2 runs (84 to 87 atoms): 99 to 122 s each on 16 vCPUs (AMD EPYC).", "optB88-vdW single point on a slab in our DFT code, with a search for lower electronic states, 2 runs (84 to 87 atoms): 56 to 128 s each on 16 vCPUs (AMD EPYC, Intel Xeon).", "RPBE single point on a slab in our DFT code, with a search for lower electronic states, 2 runs (84 to 87 atoms): 31 to 89 s each on 16 vCPUs (AMD EPYC, Intel Xeon).", "searches for saddles and their ends with a learned potential, and not DFT (87 atoms): 23 s on one shared H100.", "rev-vdW-DF2 force constants of an adsorbate by finite differences in our DFT code (87 atoms): 671 s on 16 vCPUs (Intel Xeon)."]}